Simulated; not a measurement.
{"material": "amorphous Hf₇₅Si₁₇La₈ oxide", "family": "amorphous high-κ oxides", "design": {"base": "Hf", "second": "La", "second_percent": 8, "third": "Si", "third_percent": 17, "fourth": null, "fourth_percent": 0, "nitrogen": 0}, "nominal_atomic_percent": {"Hf": 25.34, "La": 2.7, "O": 66.22, "Si": 5.74}, "method": "One cell of this glass, which learned potentials quenched from the melt and DFT then relaxed. One cell's values scatter about the glass's. Springs kept the hot anions from pairing. So fast a quench leaves more disorder than a real glass has, and the composition may really crystallise or unmix. VASP then calculated the cells in r²SCAN+rVV10 at one k-point, without spin. A cell counts as relaxed if no force is over 0.15 eV/Å. A learned potential proposes how the ions follow a strain or a field, and directions in which it slides are pinned. That can leave one cell's modulus a fifth too high. The moduli are Voigt's averages, an upper bound. Neighbours are counted within 1.32 times the cation's usual distance to its three nearest anions, and their means are over the cations. The mean bond length averages each kind of bond's median. The formation energy is from the elements' crystals and molecules, whose runs had their own cutoff and k-meshes, with no correction. The electrons' responses are plain r²SCAN's. The spectrum is of independent electrons on a finer mesh, with the empty bands raised by HSE06's shift. Tauc's line is fitted where α is 30,000 to 200,000 per cm, and no gap is given where it ends well below the cells' lowest transitions. The index is at 633 nm, from ε∞ in a finite field, with that spectrum's dispersion.", "check_against_measurements": {"summary": "Against measurements on dense films and bulk glasses of oxides and oxynitrides, this method's mean error, and its root-mean-square error in a change, were: density 1% low and 5% (45 cases); Young's modulus 18% low and 21% (29 cases); index 1% high and 3% (34 cases); dielectric constant κ 3% low and 37% (76 cases); Tauc gap 13% low and 23% (31 cases, and 1 with no value). Over amorphous materials of all sorts, they were 1% high and 2% for 50 bond lengths, and 1% high and 13% for 53 coordination numbers. No formation energy or thermal conductivity was compared.", "properties": {"density": {"bar": "met", "least_change_taken_as_resolved": "12%"}, "Young's modulus": {"bar": "missed, with an error in a change of 21% (23% among films), against a bar of 11% and 64% for predicting no change", "least_change_taken_as_resolved": "26%"}, "refractive index": {"bar": "missed, with an error in a change of 4.1% among films, against a bar of 3.5% and 19% for predicting no change", "least_change_taken_as_resolved": "7%"}, "dielectric constant κ": {"bar": "missed, with an error in a change of 37% (45% among films), against a bar of 15% and 90% for predicting no change", "least_change_taken_as_resolved": "57%"}, "Tauc gap": {"bar": "missed, with an error in a change of 23%, against a bar of 9% and 39% for predicting no change", "least_change_taken_as_resolved": "26%"}, "mean bond length": {"bar": "missed, with an error in a change of 2.7% among films, against a bar of 2% and 22% for predicting no change", "least_change_taken_as_resolved": "4%"}, "mean coordination number": {"bar": "missed, with an error in a change of 13% (15% among films), against a bar of 10% and 69% for predicting no change", "least_change_taken_as_resolved": "17%"}}}, "atoms_in_the_cell": {"Hf": 25, "La": 4, "O": 66, "Si": 5}, "density_g_per_cm3": 8.169, "youngs_modulus_gpa": 116.244, "mean_coordination": 6.353, "mean_bond_length_angstrom": 2.131, "formation_energy_ev_per_atom": -3.604, "bulk_modulus_gpa": 111.128, "shear_modulus_gpa": 43.844, "failures": [], "structure_from_the_learned_potential": {"cubic_cell_side_angstrom": 10.862, "positions_angstrom": {"Hf": [[6.143, 9.06, 6.673], [2.19, 7.32, 6.554], [1.826, 10.349, 6.582], [3.601, 8.466, 9.314], [7.781, 1.472, 2.137], [6.576, 9.601, 3.352], [0.618, 0.706, 1.943], [4.079, 10.669, 0.687], [8.164, 6.612, 1.597], [5.724, 3.278, 0.104], [0.742, 6.118, 1.603], [0.394, 8.186, 10.143], [4.355, 0.767, 4.332], [5.669, 3.008, 7.333], [6.756, 4.113, 3.835], [7.313, 0.939, 9.298], [0.747, 5.22, 8.705], [8.718, 6.525, 7.254], [9.396, 9.685, 8.029], [4.952, 6.678, 1.072], [2.987, 3.152, 1.779], [9.858, 5.704, 4.228], [9.218, 9.674, 1.34], [9.647, 9.082, 4.482], [9.392, 3.397, 7.426]], "La": [[2.24, 8.734, 3.159], [7.903, 0.95, 5.576], [0.87, 1.125, 9.409], [2.387, 3.201, 5.867]], "O": [[4.659, 10.301, 2.656], [1.241, 5.583, 6.733], [8.397, 8.312, 2.788], [7.651, 2.594, 7.907], [3.636, 6.777, 2.575], [5.839, 10.543, 10.322], [1.506, 2.118, 0.78], [9.104, 4.828, 6.012], [9.985, 2.239, 5.839], [4.277, 4.48, 0.95], [2.913, 10.257, 9.853], [0.465, 1.665, 3.654], [5.57, 2.025, 9.132], [5.129, 5.199, 3.951], [10.021, 7.712, 8.497], [8.681, 10.767, 3.567], [0.382, 7.0, 3.463], [1.557, 7.865, 0.931], [6.882, 10.786, 7.477], [5.565, 7.119, 5.677], [5.649, 8.546, 8.802], [7.282, 10.419, 1.554], [6.642, 5.464, 0.967], [7.452, 2.083, 0.126], [6.76, 7.894, 0.36], [5.21, 9.949, 5.152], [6.817, 5.665, 7.379], [1.059, 8.646, 5.611], [3.873, 6.489, 10.221], [9.584, 0.947, 1.291], [0.581, 9.889, 8.267], [8.076, 9.71, 9.812], [2.567, 10.776, 4.764], [10.814, 9.682, 2.795], [2.337, 10.624, 1.738], [4.386, 1.866, 0.735], [3.393, 2.482, 3.637], [5.272, 4.44, 9.179], [7.905, 5.71, 3.58], [4.156, 6.489, 7.808], [9.362, 0.822, 8.66], [10.847, 10.049, 0.041], [4.478, 1.837, 6.181], [9.487, 7.276, 5.484], [4.567, 4.529, 6.478], [5.757, 7.684, 3.115], [1.78, 4.609, 2.125], [0.425, 5.979, 10.469], [2.645, 4.45, 8.894], [9.794, 10.236, 6.121], [4.322, 8.62, 0.423], [1.842, 1.372, 7.183], [6.394, 0.968, 3.726], [8.8, 2.778, 3.56], [7.544, 9.226, 5.129], [1.866, 7.415, 8.736], [3.292, 7.095, 4.924], [6.467, 3.087, 2.173], [9.587, 7.783, 0.548], [9.745, 5.43, 2.015], [6.777, 3.15, 5.562], [0.229, 4.088, 4.401], [9.499, 5.129, 8.508], [3.293, 9.094, 7.243], [0.298, 3.261, 8.391], [7.871, 8.329, 7.443]], "Si": [[4.645, 6.753, 3.986], [3.947, 5.348, 9.083], [10.277, 2.695, 4.291], [5.364, 5.934, 6.766], [6.561, 9.077, 10.118]]}}, "structure_relaxed_by_dft": {"cubic_cell_side_angstrom": 10.81, "positions_angstrom": {"Hf": [[6.157, 8.986, 6.685], [2.178, 7.304, 6.496], [1.442, 10.292, 6.475], [3.537, 8.502, 9.201], [7.694, 1.459, 2.136], [6.543, 9.555, 3.39], [0.576, 0.663, 1.854], [4.108, 10.684, 0.747], [8.18, 6.539, 1.573], [5.733, 3.344, 0.117], [0.802, 6.137, 1.58], [0.402, 8.191, 10.078], [4.288, 0.778, 4.418], [5.67, 3.091, 7.313], [6.73, 4.094, 3.816], [7.304, 0.974, 9.291], [0.722, 5.266, 8.642], [8.674, 6.402, 7.209], [9.24, 9.608, 8.026], [5.002, 6.623, 1.033], [2.97, 3.151, 1.796], [9.854, 5.631, 4.193], [9.092, 9.619, 1.274], [9.626, 8.967, 4.43], [9.401, 3.3, 7.41]], "La": [[2.23, 8.751, 3.17], [7.851, 0.935, 5.547], [0.905, 1.132, 9.37], [2.315, 3.226, 5.925]], "O": [[4.586, 10.199, 2.714], [1.22, 5.561, 6.641], [8.359, 8.256, 2.755], [7.626, 2.52, 7.816], [3.635, 6.817, 2.497], [5.8, 10.639, 10.223], [1.488, 2.142, 0.772], [9.11, 4.723, 5.982], [9.95, 2.153, 5.795], [4.243, 4.516, 0.935], [2.885, 10.225, 9.902], [0.435, 1.581, 3.593], [5.579, 2.11, 9.099], [5.098, 5.186, 3.909], [9.972, 7.6, 8.428], [8.584, 10.681, 3.533], [0.34, 7.005, 3.412], [1.651, 7.874, 0.846], [7.114, 10.626, 7.486], [5.58, 7.121, 5.642], [5.58, 8.601, 8.735], [7.13, 10.347, 1.551], [6.658, 5.343, 0.921], [7.446, 2.139, 0.145], [6.84, 7.75, 0.329], [5.236, 9.937, 5.207], [6.75, 5.48, 7.246], [0.988, 8.506, 5.463], [3.871, 6.571, 10.164], [9.461, 0.913, 1.274], [0.508, 9.76, 8.345], [7.989, 9.668, 9.882], [2.515, 10.689, 4.796], [10.742, 9.639, 2.773], [2.343, 10.605, 1.732], [4.38, 1.896, 0.76], [3.348, 2.465, 3.655], [5.249, 4.512, 9.146], [7.901, 5.672, 3.543], [4.136, 6.518, 7.737], [9.364, 0.835, 8.652], [0.008, 10.046, 0.105], [4.463, 1.847, 6.218], [9.409, 7.184, 5.447], [4.453, 4.532, 6.414], [5.777, 7.629, 3.076], [1.812, 4.634, 2.181], [0.431, 5.952, 10.431], [2.625, 4.493, 8.849], [9.927, 10.151, 6.12], [4.676, 8.685, 0.283], [1.761, 1.307, 7.139], [6.319, 0.958, 3.722], [8.75, 2.76, 3.537], [7.572, 9.174, 5.152], [1.841, 7.327, 8.675], [3.31, 7.098, 4.878], [6.377, 3.062, 2.188], [9.606, 7.736, 0.55], [9.765, 5.369, 1.993], [6.723, 3.119, 5.517], [0.27, 4.008, 4.379], [9.426, 5.025, 8.497], [3.042, 9.105, 7.223], [0.402, 3.263, 8.278], [7.808, 8.166, 7.47]], "Si": [[4.622, 6.739, 3.913], [3.916, 5.403, 9.042], [10.238, 2.628, 4.25], [5.304, 5.906, 6.678], [6.348, 9.055, 10.219]]}}, "run_times": ["melt and quench on the learned potential PET-MAD-S 1.6 (with VASP's single points, to correct its pressure), 6 runs (98 to 100 atoms): 8,262 to 12,620 s each on 4 vCPUs (AMD EPYC).", "r²SCAN+rVV10 relaxation in VASP, 6 runs (98 to 100 atoms): 556 to 9,667 s each on 16 vCPUs (AMD EPYC).", "r²SCAN response to a field in VASP, 4 runs (98 to 100 atoms): 1,251 to 2,373 s each on 16 vCPUs (AMD EPYC, Intel Xeon).", "r²SCAN+rVV10 force constants in VASP, 4 runs (98 to 100 atoms): 762 to 912 s each on 16 vCPUs (AMD EPYC).", "r²SCAN+rVV10 elastic constants in VASP, 6 runs (98 to 100 atoms): 987 to 1,738 s each on 16 vCPUs (AMD EPYC, Intel Xeon).", "HSE06 levels in VASP, 4 runs (98 to 100 atoms): 201 to 337 s each on 16 vCPUs (AMD EPYC, Intel Xeon).", "r²SCAN optical spectrum in VASP, 4 runs (98 to 100 atoms): 636 to 1,191 s each on 16 vCPUs (AMD EPYC, Intel Xeon)."]}